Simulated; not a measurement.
{"formula": "C16H11NOS", "space_group": "Cc", "property": "effective masses", "method": {"name": "r²SCAN+rVV10 without spin–orbit coupling or phonons, as the bare bands' conductivity masses, averaged over each edge's carriers at 300 K", "program": "The DFT code and BoltzTraP2 26.3.1"}, "notes": ["A carrier's mass is the harmonic mean over directions.", "The distance to the next band is the least at one k-point, among the states within 0.1 eV of the edge.", "Values are capped at 50 mₑ. A heavier mass is only rough, and the interpolation's noise can make it far too light.", "Coordinates of k are in the reciprocal axes of the conventional cell.", "The remaining notes are on the crystal's structure and ground state.", "In a crystal of molecules, the gap in r²SCAN+rVV10 was typically 35 to 45% narrower than by G₀W₀ in our tests."], "values": {"electron_mass_mₑ": 6.8, "electron_masses_by_direction_mₑ": {"at 4° from [101]": 2.9, "at 15° from [10−1]": 20, "along b": 25}, "electron_density_of_states_mass_mₑ": 9.6, "effective_density_of_conduction_states_at_300_K_per_cm3": 7.5e+20, "conduction_bottom_at": "near k = (0.34, 0.07, −0.29)", "distance_to_the_next_conduction_band_eV": 0.0, "hole_mass_mₑ": 11, "hole_masses_by_direction_mₑ": {"along c": 6.4, "along b": 8.7, "normal to the bc plane": "over 50"}, "hole_density_of_states_mass_mₑ": 10, "effective_density_of_valence_states_at_300_K_per_cm3": 8.5e+20, "valence_top_at": "zone-boundary point k = (0.5, 0.5, 0)", "distance_to_the_next_valence_band_eV": 0.0}, "structure": {"cell": {"a": 12.74, "b": 11.252, "c": 9.339, "beta": 116.03}, "sites": [["C", "4a", 0, 0.0313, 0], ["C", "4a", 0.0285, 0.3543, 0.8936], ["C", "4a", 0.0591, 0.4392, 0.0137], ["C", "4a", 0.0835, 0.0365, 0.1674], ["C", "4a", 0.1146, 0.298, 0.864], ["C", "4a", 0.1237, 0.0645, 0.7714], ["C", "4a", 0.1273, 0.1467, 0.2295], ["C", "4a", 0.1762, 0.4655, 0.1071], ["C", "4a", 0.2089, 0.1591, 0.3892], ["C", "4a", 0.2322, 0.3246, 0.9575], ["C", "4a", 0.2432, 0.053, 0.4822], ["C", "4a", 0.2621, 0.4072, 0.0797], ["C", "4a", 0.2559, 0.2696, 0.46], ["C", "4a", 0.3242, 0.0617, 0.6436], ["C", "4a", 0.3353, 0.275, 0.6175], ["C", "4a", 0.37, 0.1703, 0.7092], ["H", "4a", -0.0084, 0.4831, 0.0354], ["H", "4a", 0.0979, 0.2245, 0.1532], ["H", "4a", 0.201, 0.4687, 0.7012], ["H", "4a", 0.2275, 0.3496, 0.3882], ["H", "4a", 0.2994, 0.2821, 0.9345], ["H", "4a", 0.3535, 0.4273, 0.153], ["H", "4a", 0.3485, 0.0189, 0.2135], ["H", "4a", 0.3707, 0.3591, 0.6742], ["H", "4a", 0.433, 0.1762, 0.8335], ["H", "4a", 0.4377, 0.1699, 0.3226], ["H", "4a", 0.4765, 0.3805, 0.4417], ["O", "4a", 0.4574, 0.4407, 0.9254], ["N", "4a", 0.1998, 0.0558, 0.9212], ["S", "4a", 0.0646, 0.2055, 0.6929]], "relaxed_in": "r²SCAN+rVV10", "starting_structure": "a measured one from the Crystallography Open Database"}, "ground_state": {"method": "r²SCAN+rVV10", "program": "dft", "energy_above_hull_meV_per_atom": 219, "magnetic_order": "none"}, "notes_on_the_results": {"notes": ["Holes, whose edge lies at the zone-boundary point k = (0.5, 0.5, 0): 6.42 mₑ along c, 8.68 along b and 79 normal to the bc plane, with a harmonic mean of 10.6. Their density-of-states mass, with all bands and valleys, is 10.5 mₑ. At the edge's own wavevector, the next band lies 0.12 eV lower. Among the states within 0.1 eV of the edge, that vertical distance falls to zero.", "The remaining notes are on the crystal's structure and ground state.", "Its volume ends 7% smaller than in the measured structure from which it began. The calculation leaves out thermal and zero-point expansion."], "on_the_method": {"known_error": "We have no test on crystals of molecules or on bands as narrow as its electrons' and holes', whose masses depend strongly on the functional, and whose real carriers often hop as small polarons."}}, "run_times": {"this_property": ["r²SCAN+rVV10 single point with band energies, 6 runs (60 atoms, 18 k-points): from 15 s (bands at 1 k-point) to 3.2 min (bands at 320 k-points) on 16 vCPUs, summing to 8.9 min.", "BoltzTraP2, band interpolation and Boltzmann transport (60 atoms, 5 bands, 385 irreducible k-points): 3 s on 4 vCPUs (AMD EPYC).", "Together these used 2.4 vCPU-hours."]}}